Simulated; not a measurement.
{"material": "amorphous Y₀.₈Zr₀.₂O₁.₆ on 4H-SiC", "family": "amorphous insulators on GaN and silicon carbide", "design": {"channel": "4H-SiC", "host": "Y", "guest": "Zr", "share": 0.2, "nitrogen": 0}, "what": "one periodic stack of amorphous Y₀.₈Zr₀.₂O₁.₆ and 4H-SiC(0001), with two interfaces", "formula": "Y28Zr7C120H24O68Si120", "method": "Quenched from the melt with the learned potential PET-MAD, and partly relaxed in r²SCAN with the channel's inner planes held. The barriers use this stack's line-up, HSE06 edges for the channel, and dielectric-dependent PBE0 edges for the vibrating glass. The channel is two mirrored halves, whose backs are capped with hydrogen and face each other across a gap.", "check_against_measurements": {"summary": "Barriers for holes were compared with 18 photoemission values from three groups, mostly of simple oxides on GaN. A change of insulator within one group's values was 0.63 eV off, against 1.03 eV for predicting no change, but among the metal oxides alone it was hardly better than predicting no change. Barriers for electrons failed the same check (1.6 eV off, no better than no change), and oxynitrides, the interface's own dipole and the other properties are unchecked.", "properties": {"barrier for holes": {"bar": "missed, with an error in a change of 0.63 eV, where 0.5 was allowed and predicting no change gives 1.03", "least_change_taken_as_resolved": "0.65 eV"}}, "failed": {"barrier for electrons": "an error in a change of 1.63 eV, against a bar of 0.50 and 1.60 for predicting no change"}}, "known_limit": "Against 12 measured cases on GaN and SiC, ten of this method's conduction edges were within about 0.8 eV, as often high as low. MgO's was about 3 eV too low, and that of an oxide of Al and Ti 1.5 eV too high. So a change in the barrier for electrons between insulators was no better than predicting none.", "caveats": ["By our own rule, a cell is partly crystallised if its cations' strongest Bragg peak is over half a perfect crystal's. Glassy ones have 0.15 to 0.4 of it, and some lie between.", "The hybrid's gaps of these glasses can miss those of real films by about 2 eV either way. Silica's is 9.9 eV against a measured 8.9 (Afanas'ev and Stesmans, 2000), and MgO's barriers on GaN are 2.3 eV for holes and 0.1 for electrons, against a measured 1.2 and 2.8 (Supardan and colleagues, 2019)."], "caution": "Some of these results are doubtful; see the notes after them.", "quench_ps": 13.8, "partly_crystallised": false, "strongest_bragg_peak_of_the_cations": 0.448, "barriers_ev": {"electrons": -0.178, "holes": 2.645}, "r2scan_gap_at_one_k_point_ev": 0.891, "largest_force_left_ev_angstrom": 0.064, "structure_from_learned_potential": {"lattice_angstrom": [[9.228, 5.328, 0.0], [-9.228, 5.328, 0.0], [0.0, 0.0, 45.023]], "sites_fractional": [["Si", 0.0028, 0.4976, 0.6099], ["Si", 0.1632, 0.8295, 0.6092], ["Si", 0.9989, 0.9996, 0.6102], ["Si", 0.1628, 0.3275, 0.6092], ["Si", 0.3303, 0.6638, 0.607], ["Si", 0.3397, 0.1682, 0.6101], ["Si", 0.4942, 0.4937, 0.608], ["Si", 0.6602, 0.8305, 0.6115], ["Si", 0.5011, 0.0022, 0.6088], ["Si", 0.6699, 0.3377, 0.6097], ["Si", 0.8316, 0.6683, 0.6085], ["Si", 0.8289, 0.1655, 0.61], ["C", 0.1647, 0.6651, 0.5945], ["C", 0.3317, 0.9976, 0.5955], ["C", 0.168, 0.1644, 0.5959], ["C", 0.3284, 0.4958, 0.5944], ["C", 0.4986, 0.833, 0.5952], ["C", 0.5016, 0.3322, 0.5944], ["C", 0.6629, 0.6659, 0.5955], ["C", 0.8299, 0.997, 0.5966], ["C", 0.6661, 0.1684, 0.5949], ["C", 0.8374, 0.5027, 0.5956], ["C", 0.9993, 0.8343, 0.5951], ["C", 0.9979, 0.3303, 0.5953], ["Si", 0.1659, 0.6664, 0.5527], ["Si", 0.333, 0.9997, 0.5532], ["Si", 0.167, 0.1662, 0.5534], ["Si", 0.3321, 0.4988, 0.5526], ["Si", 0.5004, 0.8336, 0.553], ["Si", 0.5003, 0.3327, 0.5529], ["Si", 0.6661, 0.6671, 0.5532], ["Si", 0.8324, 0.999, 0.5538], ["Si", 0.6666, 0.1672, 0.5531], ["Si", 0.8342, 0.5003, 0.5533], ["Si", 1.0, 0.8339, 0.5531], ["Si", 0.9994, 0.3328, 0.5532], ["C", 0.1667, 0.5, 0.5389], ["C", 0.3333, 0.8333, 0.5389], ["C", 0.1667, 1.0, 0.5389], ["C", 0.3333, 0.3333, 0.5389], ["C", 0.5, 0.6667, 0.5389], ["C", 0.5, 0.1667, 0.5389], ["C", 0.6667, 0.5, 0.5389], ["C", 0.8333, 0.8333, 0.5389], ["C", 0.6667, 1.0, 0.5389], ["C", 0.8333, 0.3333, 0.5389], ["C", 0.0, 0.6667, 0.5389], ["C", 0.0, 0.1667, 0.5389], ["Si", 0.1667, 0.5, 0.4968], ["Si", 0.3333, 0.8333, 0.4968], ["Si", 0.1667, 1.0, 0.4968], ["Si", 0.3333, 0.3333, 0.4968], ["Si", 0.5, 0.6667, 0.4968], ["Si", 0.5, 0.1667, 0.4968], ["Si", 0.6667, 0.5, 0.4968], ["Si", 0.8333, 0.8333, 0.4968], ["Si", 0.6667, 1.0, 0.4968], ["Si", 0.8333, 0.3333, 0.4968], ["Si", 0.0, 0.6667, 0.4968], ["Si", 0.0, 0.1667, 0.4968], ["C", 0.1667, 0.6667, 0.4828], ["C", 0.3333, 0.0, 0.4828], ["C", 0.1667, 0.1667, 0.4828], ["C", 0.3333, 0.5, 0.4828], ["C", 0.5, 0.8333, 0.4828], ["C", 0.5, 0.3333, 0.4828], ["C", 0.6667, 0.6667, 0.4828], ["C", 0.8333, 0.0, 0.4828], ["C", 0.6667, 0.1667, 0.4828], ["C", 0.8333, 0.5, 0.4828], ["C", 0.0, 0.8333, 0.4828], ["C", 0.0, 0.3333, 0.4828], ["Si", 0.1667, 0.6667, 0.4409], ["Si", 0.3333, 0.0, 0.4409], ["Si", 0.1667, 0.1667, 0.4409], ["Si", 0.3333, 0.5, 0.4409], ["Si", 0.5, 0.8333, 0.4409], ["Si", 0.5, 0.3333, 0.4409], ["Si", 0.6667, 0.6667, 0.4409], ["Si", 0.8333, 0.0, 0.4409], ["Si", 0.6667, 0.1667, 0.4409], ["Si", 0.8333, 0.5, 0.4409], ["Si", 0.0, 0.8333, 0.4409], ["Si", 0.0, 0.3333, 0.4409], ["C", 1.0, 0.5, 0.427], ["C", 0.1667, 0.8333, 0.427], ["C", 0.0, 0.0, 0.427], ["C", 0.1667, 0.3333, 0.427], ["C", 0.3333, 0.6667, 0.427], ["C", 0.3333, 0.1667, 0.427], ["C", 0.5, 0.5, 0.427], ["C", 0.6667, 0.8333, 0.427], ["C", 0.5, 1.0, 0.427], ["C", 0.6667, 0.3333, 0.427], ["C", 0.8333, 0.6667, 0.427], ["C", 0.8333, 0.1667, 0.427], ["Si", 1.0, 0.5, 0.385], ["Si", 0.1667, 0.8333, 0.385], ["Si", 0.0, 0.0, 0.385], ["Si", 0.1667, 0.3333, 0.385], ["Si", 0.3333, 0.6667, 0.385], ["Si", 0.3333, 0.1667, 0.385], ["Si", 0.5, 0.5, 0.385], ["Si", 0.6667, 0.8333, 0.385], ["Si", 0.5, 1.0, 0.385], ["Si", 0.6667, 0.3333, 0.385], ["Si", 0.8333, 0.6667, 0.385], ["Si", 0.8333, 0.1667, 0.385], ["C", 0.1667, 0.6667, 0.371], ["C", 0.3333, 0.0, 0.371], ["C", 0.1667, 0.1667, 0.371], ["C", 0.3333, 0.5, 0.371], ["C", 0.5, 0.8333, 0.371], ["C", 0.5, 0.3333, 0.371], ["C", 0.6667, 0.6667, 0.371], ["C", 0.8333, 0.0, 0.371], ["C", 0.6667, 0.1667, 0.371], ["C", 0.8333, 0.5, 0.371], ["C", 0.0, 0.8333, 0.371], ["C", 0.0, 0.3333, 0.371], ["H", 0.1667, 0.6667, 0.3472], ["H", 0.3333, 0.0, 0.3472], ["H", 0.1667, 0.1667, 0.3472], ["H", 0.3333, 0.5, 0.3472], ["H", 0.5, 0.8333, 0.3472], ["H", 0.5, 0.3333, 0.3472], ["H", 0.6667, 0.6667, 0.3472], ["H", 0.8333, 0.0, 0.3472], ["H", 0.6667, 0.1667, 0.3472], ["H", 0.8333, 0.5, 0.3472], ["H", 0.0, 0.8333, 0.3472], ["H", 0.0, 0.3333, 0.3472], ["Si", 0.9997, 0.5057, 0.0007], ["Si", 0.1708, 0.8368, 0.0002], ["Si", 0.0028, 0.005, 0.998], ["Si", 0.1663, 0.3396, 0.9968], ["Si", 0.3339, 0.6715, 0.9992], ["Si", 0.333, 0.167, 0.0002], ["Si", 0.4972, 0.5003, 0.9986], ["Si", 0.6683, 0.8356, 0.0084], ["Si", 0.5018, 0.0081, 0.9994], ["Si", 0.6691, 0.3389, 0.9996], ["Si", 0.8388, 0.6722, 0.9979], ["Si", 0.8297, 0.1698, 0.0005], ["C", 0.1689, 0.6697, 0.0146], ["C", 0.3357, 0.0028, 0.0148], ["C", 0.1664, 0.1721, 0.0125], ["C", 0.3323, 0.5033, 0.0128], ["C", 0.5016, 0.8386, 0.0135], ["C", 0.5003, 0.3361, 0.0135], ["C", 0.6676, 0.6675, 0.013], ["C", 0.8358, 0.0033, 0.0139], ["C", 0.6661, 0.1711, 0.0145], ["C", 0.8332, 0.5052, 0.0142], ["C", 0.002, 0.8387, 0.0131], ["C", 0.9999, 0.3358, 0.0132], ["Si", 0.1669, 0.6668, 0.0559], ["Si", 0.3339, 0.0008, 0.056], ["Si", 0.1667, 0.1679, 0.055], ["Si", 0.332, 0.4994, 0.0551], ["Si", 0.4992, 0.8342, 0.0565], ["Si", 0.4998, 0.3335, 0.0555], ["Si", 0.6669, 0.6656, 0.0562], ["Si", 0.8349, 0.0012, 0.0566], ["Si", 0.6663, 0.1681, 0.056], ["Si", 0.8334, 0.501, 0.0557], ["Si", 0.0007, 0.8344, 0.0552], ["Si", 0.0006, 0.3341, 0.0554], ["C", 0.1667, 0.5, 0.0698], ["C", 0.3333, 0.8333, 0.0698], ["C", 0.1667, 1.0, 0.0698], ["C", 0.3333, 0.3333, 0.0698], ["C", 0.5, 0.6667, 0.0698], ["C", 0.5, 0.1667, 0.0698], ["C", 0.6667, 0.5, 0.0698], ["C", 0.8333, 0.8333, 0.0698], ["C", 0.6667, 1.0, 0.0698], ["C", 0.8333, 0.3333, 0.0698], ["C", 0.0, 0.6667, 0.0698], ["C", 0.0, 0.1667, 0.0698], ["Si", 0.1667, 0.5, 0.1118], ["Si", 0.3333, 0.8333, 0.1118], ["Si", 0.1667, 1.0, 0.1118], ["Si", 0.3333, 0.3333, 0.1118], ["Si", 0.5, 0.6667, 0.1118], ["Si", 0.5, 0.1667, 0.1118], ["Si", 0.6667, 0.5, 0.1118], ["Si", 0.8333, 0.8333, 0.1118], ["Si", 0.6667, 1.0, 0.1118], ["Si", 0.8333, 0.3333, 0.1118], ["Si", 0.0, 0.6667, 0.1118], ["Si", 0.0, 0.1667, 0.1118], ["C", 0.1667, 0.6667, 0.1259], ["C", 0.3333, 0.0, 0.1259], ["C", 0.1667, 0.1667, 0.1259], ["C", 0.3333, 0.5, 0.1259], ["C", 0.5, 0.8333, 0.1259], ["C", 0.5, 0.3333, 0.1259], ["C", 0.6667, 0.6667, 0.1259], ["C", 0.8333, 0.0, 0.1259], ["C", 0.6667, 0.1667, 0.1259], ["C", 0.8333, 0.5, 0.1259], ["C", 0.0, 0.8333, 0.1259], ["C", 0.0, 0.3333, 0.1259], ["Si", 0.1667, 0.6667, 0.1678], ["Si", 0.3333, 0.0, 0.1678], ["Si", 0.1667, 0.1667, 0.1678], ["Si", 0.3333, 0.5, 0.1678], ["Si", 0.5, 0.8333, 0.1678], ["Si", 0.5, 0.3333, 0.1678], ["Si", 0.6667, 0.6667, 0.1678], ["Si", 0.8333, 0.0, 0.1678], ["Si", 0.6667, 0.1667, 0.1678], ["Si", 0.8333, 0.5, 0.1678], ["Si", 0.0, 0.8333, 0.1678], ["Si", 0.0, 0.3333, 0.1678], ["C", 1.0, 0.5, 0.1816], ["C", 0.1667, 0.8333, 0.1816], ["C", 0.0, 0.0, 0.1816], ["C", 0.1667, 0.3333, 0.1816], ["C", 0.3333, 0.6667, 0.1816], ["C", 0.3333, 0.1667, 0.1816], ["C", 0.5, 0.5, 0.1816], ["C", 0.6667, 0.8333, 0.1816], ["C", 0.5, 1.0, 0.1816], ["C", 0.6667, 0.3333, 0.1816], ["C", 0.8333, 0.6667, 0.1816], ["C", 0.8333, 0.1667, 0.1816], ["Si", 1.0, 0.5, 0.2237], ["Si", 0.1667, 0.8333, 0.2237], ["Si", 0.0, 0.0, 0.2237], ["Si", 0.1667, 0.3333, 0.2237], ["Si", 0.3333, 0.6667, 0.2237], ["Si", 0.3333, 0.1667, 0.2237], ["Si", 0.5, 0.5, 0.2237], ["Si", 0.6667, 0.8333, 0.2237], ["Si", 0.5, 1.0, 0.2237], ["Si", 0.6667, 0.3333, 0.2237], ["Si", 0.8333, 0.6667, 0.2237], ["Si", 0.8333, 0.1667, 0.2237], ["C", 0.1667, 0.6667, 0.2377], ["C", 0.3333, 0.0, 0.2377], ["C", 0.1667, 0.1667, 0.2377], ["C", 0.3333, 0.5, 0.2377], ["C", 0.5, 0.8333, 0.2377], ["C", 0.5, 0.3333, 0.2377], ["C", 0.6667, 0.6667, 0.2377], ["C", 0.8333, 0.0, 0.2377], ["C", 0.6667, 0.1667, 0.2377], ["C", 0.8333, 0.5, 0.2377], ["C", 0.0, 0.8333, 0.2377], ["C", 0.0, 0.3333, 0.2377], ["H", 0.1667, 0.6667, 0.2615], ["H", 0.3333, 0.0, 0.2615], ["H", 0.1667, 0.1667, 0.2615], ["H", 0.3333, 0.5, 0.2615], ["H", 0.5, 0.8333, 0.2615], ["H", 0.5, 0.3333, 0.2615], ["H", 0.6667, 0.6667, 0.2615], ["H", 0.8333, 0.0, 0.2615], ["H", 0.6667, 0.1667, 0.2615], ["H", 0.8333, 0.5, 0.2615], ["H", 0.0, 0.8333, 0.2615], ["H", 0.0, 0.3333, 0.2615], ["O", 0.4089, 0.209, 0.7883], ["O", 0.4939, 0.4999, 0.9631], ["O", 0.1705, 0.3852, 0.8922], ["Y", 0.938, 0.1266, 0.6792], ["Zr", 0.197, 0.4877, 0.6741], ["Zr", 0.452, 0.026, 0.8569], ["O", 0.8159, 0.1509, 0.9652], ["O", 0.0042, 0.7524, 0.8145], ["O", 0.8043, 0.1338, 0.7685], ["O", 0.8226, 0.936, 0.7159], ["O", 0.393, 0.6028, 0.8139], ["O", 0.5078, 0.0061, 0.6453], ["O", 0.2868, 0.754, 0.779], ["O", 0.1517, 0.3198, 0.6461], ["O", 0.3675, 0.992, 0.6974], ["O", 0.0544, 0.8163, 0.709], ["Y", 0.9511, 0.3702, 0.8677], ["O", 0.9988, 0.5163, 0.965], ["Y", 0.4003, 0.399, 0.8072], ["O", 0.7713, 0.7062, 0.8613], ["O", 0.1806, 0.8412, 0.9647], ["O", 0.7685, 0.9243, 0.8295], ["O", 0.0484, 0.3392, 0.7024], ["O", 0.9244, 0.3635, 0.916], ["Y", 0.1583, 0.566, 0.9309], ["O", 0.7625, 0.566, 0.7007], ["O", 0.6795, 0.3488, 0.6456], ["O", 0.1893, 0.6474, 0.7019], ["O", 0.84, 0.6732, 0.9621], ["O", 0.3948, 0.5688, 0.6968], ["O", 0.8126, 0.4297, 0.7671], ["O", 0.9742, 0.9805, 0.7835], ["Y", 0.2559, 0.8371, 0.732], ["O", 0.8193, 0.7226, 0.7574], ["O", 0.4743, 0.8337, 0.7259], ["Zr", 0.6828, 0.968, 0.7392], ["O", 0.6119, 0.8231, 0.7759], ["Y", 0.1815, 0.1934, 0.8699], ["O", 0.124, 0.1055, 0.7119], ["O", 0.5321, 0.2894, 0.7196], ["O", 0.5308, 0.0348, 0.8128], ["Zr", 0.8193, 0.919, 0.8731], ["Y", 0.9094, 0.3253, 0.74], ["Zr", 0.4672, 0.8181, 0.8046], ["Y", 0.0168, 0.7358, 0.8651], ["O", 0.8229, 0.1634, 0.6459], ["Zr", 0.6383, 0.4668, 0.864], ["O", 0.7379, 0.9512, 0.9102], ["O", 0.3439, 0.6892, 0.9632], ["O", 0.0229, 0.5019, 0.6468], ["Y", 0.9516, 0.1809, 0.9309], ["O", 0.7257, 0.1374, 0.7103], ["O", 0.3298, 0.1538, 0.9643], ["O", 0.0051, 0.0063, 0.6472], ["Y", 0.8321, 0.513, 0.9308], ["O", 0.8854, 0.327, 0.8196], ["O", 0.584, 0.2519, 0.8522], ["O", 0.2894, 0.1802, 0.9099], ["O", 0.3559, 0.1668, 0.6464], ["Y", 0.3284, 0.5894, 0.8616], ["O", 0.8283, 0.6755, 0.6449], ["Y", 0.187, 0.0071, 0.6735], ["O", 0.3947, 0.6468, 0.9084], ["Zr", 0.981, 0.9102, 0.7388], ["Y", 0.1842, 0.0082, 0.8035], ["O", 0.8413, 0.5045, 0.8746], ["O", 0.1704, 0.2059, 0.8204], ["Y", 0.045, 0.5608, 0.7995], ["Y", 0.6304, 0.6258, 0.6719], ["O", 0.1485, 0.8183, 0.646], ["Y", 0.3338, 0.5846, 0.744], ["O", 0.6733, 0.3394, 0.9632], ["Y", 0.128, 0.9489, 0.9325], ["Y", 0.675, 0.498, 0.7432], ["Y", 0.5742, 0.1922, 0.6792], ["Y", 0.6545, 0.2719, 0.8034], ["O", 0.507, 0.0119, 0.9631], ["O", 0.0141, 0.9475, 0.8868], ["O", 0.4741, 0.0154, 0.9017], ["Y", 0.9265, 0.1347, 0.8095], ["O", 0.4803, 0.4805, 0.6435], ["O", 0.4424, 0.8278, 0.8516], ["O", 0.3215, 0.657, 0.6437], ["O", 0.9444, 0.1462, 0.8653], ["O", 0.111, 0.4567, 0.7652], ["Y", 0.4968, 0.1903, 0.9328], ["Y", 0.3802, 0.4246, 0.9229], ["O", 0.593, 0.4191, 0.9088], ["O", 0.0706, 0.7064, 0.9109], ["Y", 0.5161, 0.8659, 0.9287], ["O", 0.1182, 0.5811, 0.8481], ["O", 0.1624, 0.3497, 0.9593], ["Y", 0.9656, 0.6361, 0.6754], ["O", 0.2519, 0.9842, 0.8502], ["O", 0.0025, 0.0157, 0.9613], ["O", 0.1944, 0.9762, 0.7563], ["Y", 0.3331, 0.2124, 0.7403], ["O", 0.6379, 0.8177, 0.6488], ["Y", 0.794, 0.7532, 0.8045], ["O", 0.4172, 0.4249, 0.8604], ["O", 0.6414, 0.4898, 0.8146], ["O", 0.4239, 0.4473, 0.7572], ["Y", 0.4403, 0.8275, 0.6752]]}, "structure_after_r2scan": {"lattice_angstrom": [[9.228, 5.328, 0.0], [-9.228, 5.328, 0.0], [0.0, 0.0, 45.023]], "sites_fractional": [["Si", 0.0022, 0.4945, 0.6091], ["Si", 0.1624, 0.8269, 0.6087], ["Si", 0.9982, 0.9976, 0.6097], ["Si", 0.1628, 0.3259, 0.6085], ["Si", 0.3292, 0.6602, 0.6069], ["Si", 0.3382, 0.1655, 0.6099], ["Si", 0.4947, 0.4927, 0.608], ["Si", 0.6604, 0.8285, 0.6111], ["Si", 0.4995, 0.9991, 0.6083], ["Si", 0.6687, 0.3349, 0.6093], ["Si", 0.8309, 0.666, 0.6083], ["Si", 0.8284, 0.1636, 0.6094], ["C", 0.1645, 0.663, 0.5943], ["C", 0.3307, 0.9956, 0.5953], ["C", 0.1676, 0.1624, 0.5957], ["C", 0.329, 0.494, 0.5942], ["C", 0.4977, 0.8303, 0.5953], ["C", 0.5005, 0.3304, 0.5945], ["C", 0.6629, 0.6643, 0.5954], ["C", 0.8295, 0.9954, 0.5964], ["C", 0.6649, 0.1659, 0.5947], ["C", 0.8363, 0.5003, 0.5955], ["C", 0.9984, 0.8321, 0.595], ["C", 0.9973, 0.3278, 0.5948], ["Si", 0.1659, 0.666, 0.5526], ["Si", 0.3327, 0.9993, 0.5531], ["Si", 0.1671, 0.1658, 0.5533], ["Si", 0.3322, 0.4985, 0.5526], ["Si", 0.5001, 0.833, 0.553], ["Si", 0.5, 0.3324, 0.5529], ["Si", 0.6661, 0.6668, 0.5532], ["Si", 0.8323, 0.9986, 0.5536], ["Si", 0.6663, 0.1668, 0.553], ["Si", 0.8341, 0.5, 0.5532], ["Si", 0.9998, 0.8334, 0.553], ["Si", 0.9993, 0.3324, 0.5529], ["C", 0.1667, 0.5, 0.5389], ["C", 0.3333, 0.8333, 0.5389], ["C", 0.1667, 1.0, 0.5389], ["C", 0.3333, 0.3333, 0.5389], ["C", 0.5, 0.6667, 0.5389], ["C", 0.5, 0.1667, 0.5389], ["C", 0.6667, 0.5, 0.5389], ["C", 0.8333, 0.8333, 0.5389], ["C", 0.6667, 1.0, 0.5389], ["C", 0.8333, 0.3333, 0.5389], ["C", 0.0, 0.6667, 0.5389], ["C", 0.0, 0.1667, 0.5389], ["Si", 0.1667, 0.5, 0.4968], ["Si", 0.3333, 0.8333, 0.4968], ["Si", 0.1667, 1.0, 0.4968], ["Si", 0.3333, 0.3333, 0.4968], ["Si", 0.5, 0.6667, 0.4968], ["Si", 0.5, 0.1667, 0.4968], ["Si", 0.6667, 0.5, 0.4968], ["Si", 0.8333, 0.8333, 0.4968], ["Si", 0.6667, 1.0, 0.4968], ["Si", 0.8333, 0.3333, 0.4968], ["Si", 0.0, 0.6667, 0.4968], ["Si", 0.0, 0.1667, 0.4968], ["C", 0.1667, 0.6667, 0.4828], ["C", 0.3333, 0.0, 0.4828], ["C", 0.1667, 0.1667, 0.4828], ["C", 0.3333, 0.5, 0.4828], ["C", 0.5, 0.8333, 0.4828], ["C", 0.5, 0.3333, 0.4828], ["C", 0.6667, 0.6667, 0.4828], ["C", 0.8333, 0.0, 0.4828], ["C", 0.6667, 0.1667, 0.4828], ["C", 0.8333, 0.5, 0.4828], ["C", 0.0, 0.8333, 0.4828], ["C", 0.0, 0.3333, 0.4828], ["Si", 0.1667, 0.6667, 0.4409], ["Si", 0.3333, 0.0, 0.4409], ["Si", 0.1667, 0.1667, 0.4409], ["Si", 0.3333, 0.5, 0.4409], ["Si", 0.5, 0.8333, 0.4409], ["Si", 0.5, 0.3333, 0.4409], ["Si", 0.6667, 0.6667, 0.4409], ["Si", 0.8333, 0.0, 0.4409], ["Si", 0.6667, 0.1667, 0.4409], ["Si", 0.8333, 0.5, 0.4409], ["Si", 0.0, 0.8333, 0.4409], ["Si", 0.0, 0.3333, 0.4409], ["C", 1.0, 0.5, 0.427], ["C", 0.1667, 0.8333, 0.427], ["C", 0.0, 0.0, 0.427], ["C", 0.1667, 0.3333, 0.427], ["C", 0.3333, 0.6667, 0.427], ["C", 0.3333, 0.1667, 0.427], ["C", 0.5, 0.5, 0.427], ["C", 0.6667, 0.8333, 0.427], ["C", 0.5, 1.0, 0.427], ["C", 0.6667, 0.3333, 0.427], ["C", 0.8333, 0.6667, 0.427], ["C", 0.8333, 0.1667, 0.427], ["Si", 1.0, 0.5, 0.385], ["Si", 0.1667, 0.8333, 0.385], ["Si", 0.0, 0.0, 0.385], ["Si", 0.1667, 0.3333, 0.385], ["Si", 0.3333, 0.6667, 0.385], ["Si", 0.3333, 0.1667, 0.385], ["Si", 0.5, 0.5, 0.385], ["Si", 0.6667, 0.8333, 0.385], ["Si", 0.5, 1.0, 0.385], ["Si", 0.6667, 0.3333, 0.385], ["Si", 0.8333, 0.6667, 0.385], ["Si", 0.8333, 0.1667, 0.385], ["C", 0.1667, 0.6667, 0.371], ["C", 0.3333, 0.0, 0.371], ["C", 0.1667, 0.1667, 0.371], ["C", 0.3333, 0.5, 0.371], ["C", 0.5, 0.8333, 0.371], ["C", 0.5, 0.3333, 0.371], ["C", 0.6667, 0.6667, 0.371], ["C", 0.8333, 0.0, 0.371], ["C", 0.6667, 0.1667, 0.371], ["C", 0.8333, 0.5, 0.371], ["C", 0.0, 0.8333, 0.371], ["C", 0.0, 0.3333, 0.371], ["H", 0.1667, 0.6667, 0.3472], ["H", 0.3333, 0.0, 0.3472], ["H", 0.1667, 0.1667, 0.3472], ["H", 0.3333, 0.5, 0.3472], ["H", 0.5, 0.8333, 0.3472], ["H", 0.5, 0.3333, 0.3472], ["H", 0.6667, 0.6667, 0.3472], ["H", 0.8333, 0.0, 0.3472], ["H", 0.6667, 0.1667, 0.3472], ["H", 0.8333, 0.5, 0.3472], ["H", 0.0, 0.8333, 0.3472], ["H", 0.0, 0.3333, 0.3472], ["Si", 0.9993, 0.5028, 0.0004], ["Si", 0.1739, 0.8399, 0.9997], ["Si", 0.0021, 0.0031, 0.9987], ["Si", 0.1656, 0.3365, 0.9975], ["Si", 0.3317, 0.6679, 0.9992], ["Si", 0.3368, 0.1747, 0.9998], ["Si", 0.5, 0.5027, 0.9985], ["Si", 0.6692, 0.8354, 0.0081], ["Si", 0.5023, 0.0043, 0.9994], ["Si", 0.6659, 0.3334, 0.9995], ["Si", 0.8396, 0.6693, 0.9975], ["Si", 0.8298, 0.1676, 0.0004], ["C", 0.168, 0.6699, 0.014], ["C", 0.3377, 0.0063, 0.0138], ["C", 0.1664, 0.1704, 0.0127], ["C", 0.3325, 0.5015, 0.0128], ["C", 0.5005, 0.835, 0.0135], ["C", 0.5028, 0.3389, 0.014], ["C", 0.6705, 0.6682, 0.0127], ["C", 0.8361, 0.0027, 0.0144], ["C", 0.666, 0.1681, 0.0144], ["C", 0.8323, 0.5019, 0.0134], ["C", 0.0025, 0.8366, 0.0128], ["C", 0.9999, 0.3345, 0.0132], ["Si", 0.1666, 0.6668, 0.0556], ["Si", 0.3344, 0.0018, 0.0556], ["Si", 0.1667, 0.1675, 0.0551], ["Si", 0.3319, 0.4989, 0.0551], ["Si", 0.4993, 0.8335, 0.0566], ["Si", 0.5003, 0.3341, 0.0556], ["Si", 0.6676, 0.6659, 0.0562], ["Si", 0.8346, 0.0009, 0.0568], ["Si", 0.6661, 0.1674, 0.0559], ["Si", 0.833, 0.5004, 0.0554], ["Si", 0.0007, 0.8337, 0.0552], ["Si", 0.0003, 0.3337, 0.0554], ["C", 0.1667, 0.5, 0.0698], ["C", 0.3333, 0.8333, 0.0698], ["C", 0.1667, 1.0, 0.0698], ["C", 0.3333, 0.3333, 0.0698], ["C", 0.5, 0.6667, 0.0698], ["C", 0.5, 0.1667, 0.0698], ["C", 0.6667, 0.5, 0.0698], ["C", 0.8333, 0.8333, 0.0698], ["C", 0.6667, 1.0, 0.0698], ["C", 0.8333, 0.3333, 0.0698], ["C", 0.0, 0.6667, 0.0698], ["C", 0.0, 0.1667, 0.0698], ["Si", 0.1667, 0.5, 0.1118], ["Si", 0.3333, 0.8333, 0.1118], ["Si", 0.1667, 1.0, 0.1118], ["Si", 0.3333, 0.3333, 0.1118], ["Si", 0.5, 0.6667, 0.1118], ["Si", 0.5, 0.1667, 0.1118], ["Si", 0.6667, 0.5, 0.1118], ["Si", 0.8333, 0.8333, 0.1118], ["Si", 0.6667, 1.0, 0.1118], ["Si", 0.8333, 0.3333, 0.1118], ["Si", 0.0, 0.6667, 0.1118], ["Si", 0.0, 0.1667, 0.1118], ["C", 0.1667, 0.6667, 0.1259], ["C", 0.3333, 0.0, 0.1259], ["C", 0.1667, 0.1667, 0.1259], ["C", 0.3333, 0.5, 0.1259], ["C", 0.5, 0.8333, 0.1259], ["C", 0.5, 0.3333, 0.1259], ["C", 0.6667, 0.6667, 0.1259], ["C", 0.8333, 0.0, 0.1259], ["C", 0.6667, 0.1667, 0.1259], ["C", 0.8333, 0.5, 0.1259], ["C", 0.0, 0.8333, 0.1259], ["C", 0.0, 0.3333, 0.1259], ["Si", 0.1667, 0.6667, 0.1678], ["Si", 0.3333, 0.0, 0.1678], ["Si", 0.1667, 0.1667, 0.1678], ["Si", 0.3333, 0.5, 0.1678], ["Si", 0.5, 0.8333, 0.1678], ["Si", 0.5, 0.3333, 0.1678], ["Si", 0.6667, 0.6667, 0.1678], ["Si", 0.8333, 0.0, 0.1678], ["Si", 0.6667, 0.1667, 0.1678], ["Si", 0.8333, 0.5, 0.1678], ["Si", 0.0, 0.8333, 0.1678], ["Si", 0.0, 0.3333, 0.1678], ["C", 1.0, 0.5, 0.1816], ["C", 0.1667, 0.8333, 0.1816], ["C", 0.0, 0.0, 0.1816], ["C", 0.1667, 0.3333, 0.1816], ["C", 0.3333, 0.6667, 0.1816], ["C", 0.3333, 0.1667, 0.1816], ["C", 0.5, 0.5, 0.1816], ["C", 0.6667, 0.8333, 0.1816], ["C", 0.5, 1.0, 0.1816], ["C", 0.6667, 0.3333, 0.1816], ["C", 0.8333, 0.6667, 0.1816], ["C", 0.8333, 0.1667, 0.1816], ["Si", 1.0, 0.5, 0.2237], ["Si", 0.1667, 0.8333, 0.2237], ["Si", 0.0, 0.0, 0.2237], ["Si", 0.1667, 0.3333, 0.2237], ["Si", 0.3333, 0.6667, 0.2237], ["Si", 0.3333, 0.1667, 0.2237], ["Si", 0.5, 0.5, 0.2237], ["Si", 0.6667, 0.8333, 0.2237], ["Si", 0.5, 1.0, 0.2237], ["Si", 0.6667, 0.3333, 0.2237], ["Si", 0.8333, 0.6667, 0.2237], ["Si", 0.8333, 0.1667, 0.2237], ["C", 0.1667, 0.6667, 0.2377], ["C", 0.3333, 0.0, 0.2377], ["C", 0.1667, 0.1667, 0.2377], ["C", 0.3333, 0.5, 0.2377], ["C", 0.5, 0.8333, 0.2377], ["C", 0.5, 0.3333, 0.2377], ["C", 0.6667, 0.6667, 0.2377], ["C", 0.8333, 0.0, 0.2377], ["C", 0.6667, 0.1667, 0.2377], ["C", 0.8333, 0.5, 0.2377], ["C", 0.0, 0.8333, 0.2377], ["C", 0.0, 0.3333, 0.2377], ["H", 0.1667, 0.6667, 0.2615], ["H", 0.3333, 0.0, 0.2615], ["H", 0.1667, 0.1667, 0.2615], ["H", 0.3333, 0.5, 0.2615], ["H", 0.5, 0.8333, 0.2615], ["H", 0.5, 0.3333, 0.2615], ["H", 0.6667, 0.6667, 0.2615], ["H", 0.8333, 0.0, 0.2615], ["H", 0.6667, 0.1667, 0.2615], ["H", 0.8333, 0.5, 0.2615], ["H", 0.0, 0.8333, 0.2615], ["H", 0.0, 0.3333, 0.2615], ["O", 0.4074, 0.182, 0.7877], ["O", 0.5045, 0.515, 0.963], ["O", 0.1627, 0.3513, 0.8926], ["Y", 0.921, 0.1088, 0.6783], ["Zr", 0.1936, 0.4771, 0.6742], ["Zr", 0.4481, 0.997, 0.8569], ["O", 0.8172, 0.1452, 0.9651], ["O", 0.9999, 0.7207, 0.8148], ["O", 0.8026, 0.104, 0.768], ["O", 0.8081, 0.9037, 0.7147], ["O", 0.3797, 0.5713, 0.8134], ["O", 0.5032, 0.9998, 0.645], ["O", 0.2846, 0.7362, 0.7796], ["O", 0.1539, 0.3181, 0.6452], ["O", 0.3597, 0.9836, 0.6979], ["O", 0.0468, 0.8034, 0.7081], ["Y", 0.9457, 0.3398, 0.8674], ["O", 0.9961, 0.5056, 0.9646], ["Y", 0.3961, 0.371, 0.807], ["O", 0.7581, 0.6727, 0.8617], ["O", 0.1884, 0.8544, 0.964], ["O", 0.7544, 0.8874, 0.8287], ["O", 0.0347, 0.3245, 0.7004], ["O", 0.9192, 0.3375, 0.9158], ["Y", 0.1543, 0.5355, 0.931], ["O", 0.7578, 0.547, 0.7001], ["O", 0.6774, 0.3441, 0.6453], ["O", 0.1809, 0.6399, 0.6989], ["O", 0.8524, 0.6726, 0.9608], ["O", 0.3887, 0.555, 0.6981], ["O", 0.8117, 0.4046, 0.7669], ["O", 0.9686, 0.9507, 0.7847], ["Y", 0.2491, 0.8178, 0.7309], ["O", 0.8183, 0.6996, 0.7572], ["O", 0.466, 0.8205, 0.7245], ["Zr", 0.675, 0.9449, 0.738], ["O", 0.5866, 0.7795, 0.7725], ["Y", 0.1782, 0.1616, 0.8701], ["O", 0.1146, 0.0898, 0.7133], ["O", 0.5321, 0.2692, 0.7197], ["O", 0.5306, 0.0082, 0.813], ["Zr", 0.8083, 0.8862, 0.8728], ["Y", 0.9105, 0.3016, 0.7403], ["Zr", 0.463, 0.7906, 0.8049], ["Y", 0.0103, 0.7023, 0.8645], ["O", 0.82, 0.1607, 0.6453], ["Zr", 0.6294, 0.4359, 0.8642], ["O", 0.7365, 0.9221, 0.9111], ["O", 0.3345, 0.6788, 0.9631], ["O", 0.0212, 0.4946, 0.6458], ["Y", 0.9468, 0.1543, 0.9314], ["O", 0.7231, 0.1139, 0.7095], ["O", 0.3466, 0.1949, 0.9641], ["O", 0.0031, 0.0023, 0.6467], ["Y", 0.8204, 0.473, 0.9302], ["O", 0.8858, 0.3006, 0.8191], ["O", 0.5785, 0.2232, 0.8519], ["O", 0.2909, 0.1587, 0.9086], ["O", 0.3518, 0.16, 0.6464], ["Y", 0.3243, 0.5578, 0.8623], ["O", 0.8275, 0.6717, 0.6449], ["Y", 0.181, 0.9984, 0.6731], ["O", 0.3826, 0.6213, 0.9089], ["Zr", 0.9759, 0.8927, 0.7384], ["Y", 0.1826, 0.9817, 0.8032], ["O", 0.8344, 0.4721, 0.8736], ["O", 0.1668, 0.1768, 0.8201], ["Y", 0.0477, 0.5342, 0.7995], ["Y", 0.6345, 0.6249, 0.6725], ["O", 0.1481, 0.8139, 0.6455], ["Y", 0.3505, 0.5759, 0.7458], ["O", 0.663, 0.3221, 0.9632], ["Y", 0.0387, 0.853, 0.935], ["Y", 0.6745, 0.4756, 0.7426], ["Y", 0.5723, 0.1843, 0.6777], ["Y", 0.6513, 0.2468, 0.8034], ["O", 0.5044, 0.9969, 0.9631], ["O", 0.0011, 0.9088, 0.8859], ["O", 0.4768, 0.9876, 0.9013], ["Y", 0.9184, 0.1015, 0.81], ["O", 0.4852, 0.4838, 0.6437], ["O", 0.4352, 0.7972, 0.8516], ["O", 0.3202, 0.6481, 0.6435], ["O", 0.9351, 0.1122, 0.8642], ["O", 0.1158, 0.441, 0.7638], ["Y", 0.4754, 0.153, 0.9327], ["Y", 0.3689, 0.3839, 0.9278], ["O", 0.5862, 0.3878, 0.9089], ["O", 0.0481, 0.6678, 0.9117], ["Y", 0.511, 0.8386, 0.9297], ["O", 0.114, 0.5512, 0.8492], ["O", 0.1609, 0.3414, 0.9597], ["Y", 0.9629, 0.6236, 0.6743], ["O", 0.2483, 0.9564, 0.8499], ["O", 0.993, 0.0046, 0.962], ["O", 0.1878, 0.9546, 0.7559], ["Y", 0.3317, 0.19, 0.7397], ["O", 0.6398, 0.8164, 0.6486], ["Y", 0.792, 0.7214, 0.8041], ["O", 0.411, 0.3946, 0.8589], ["O", 0.6379, 0.4604, 0.8146], ["O", 0.4274, 0.4244, 0.7572], ["Y", 0.4351, 0.8202, 0.6741]]}, "definitions": "The barrier for holes is the channel's valence edge less the insulator's, and that for electrons is the insulator's conduction edge less the channel's. By our own rule, the glass's valence edge passes over one filled level for every 20 anions, which in oxides usually puts it 0.2 to 0.7 eV under the highest, and with nitrogen can put it further. Its conduction edge passes over up to as many empty levels that are spread over fewer than ten atoms.", "notes_on_the_results": {"caveats": ["Half or more of this design's stacks partly crystallised, so its mean barriers aren't those of a wholly amorphous insulator."]}, "run_times": ["r²SCAN and HSE06 on the channel's crystal (8 atoms): 8 s on 16 vCPUs (Intel Xeon).", "melt, quench and vibrations of the glass with PET-MAD, 6 runs (104 atoms): 812 to 2,100 s each on 4 vCPUs (AMD EPYC, Intel Xeon).", "r²SCAN relaxation of the glass in the DFT code, 6 runs (104 atoms): 89 to 534 s each on 16 vCPUs (AMD EPYC).", "levels of the glass in the DFT code, once with HSE06 and twice with dielectric-dependent PBE0, 6 runs (104 atoms): 220 to 393 s each on 16 vCPUs (AMD EPYC).", "melt and quench of the insulator on the channel with PET-MAD, 10 runs (271 atoms): 787 to 5,941 s each on 16 vCPUs (AMD EPYC, Intel Xeon).", "r²SCAN relaxation of the stack in the DFT code, 10 runs (367 atoms): 215 to 687 s each on 16 vCPUs (AMD EPYC, Intel Xeon)."]}